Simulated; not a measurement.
{"formula": "NbVSn4", "space_group": "I4/mcm", "property": "relaxed structure and formation energy", "method": {"name": "r²SCAN", "program": "dft", "known_error": "On magnetic metals in our tests, it missed measured formation enthalpies by 0.08 eV per atom and volumes by 2% on average. Its competing phases and elements may have used any of our builds. Put on one zero, their energies agreed within 0.13 meV per atom in nine of ten, but about one magnetic run in fifty ended in another state."}, "notes": ["A learned potential took the relaxation's first steps, and DFT finished it. No distortion of lower symmetry was looked for, except any that an order of spins or orbitals brings, so the crystal may be unstable against one.", "The values with spin–orbit coupling rest on a further run, with no atom moved and the spins started along c. All the others leave it out.", "The hull is built from a list of measured and predicted phases of these elements, in the same method. Most of those were relaxed by a learned potential and then loosely by DFT, which in a few left the potential's cell as it was.", "In our tests the cohesive energies of 22 transition metals missed by 0.4 eV per atom on average, and a compound carries its elements' errors in proportion.", "The states at the Fermi level are averaged over about 0.1 eV.", "The formation energy is relative to bcc Nb, bcc V and grey Sn.", "Our list of phases has no other structure of this formula, so none was compared.", "r²SCAN puts grey tin, the reference for Sn, about 0.1 eV per atom too far below white tin, the metal (against the real difference in Mehl et al., arXiv:2010.07168). So a metal's formation energy can be about 0.1 eV too high for each Sn atom, as our fit to measured intermetallics also finds, with a wide scatter. That changes its energy above the hull only where elemental Sn is a competing phase.", "r²SCAN can give a metal moments that are too large, or that the real one lacks, and can choose the wrong order."], "values": {"formation_energy_eV_per_atom": -0.009, "energy_above_hull_meV_per_atom": 90, "cohesive_energy_eV_per_atom": 4.03, "band_gap_eV": 0.0, "states_at_fermi_level_per_eV_per_atom": 0.4, "unenhanced_sommerfeld_coefficient_mJ_per_K2_per_mol_of_atoms": 0.94, "density_g_per_cm3": 7.8, "volume_Å3_per_atom": 21.94, "magnetic_order": "ferrimagnetic", "kind_of_order_is_decided_in_this_method": true, "net_moment_μB_per_formula_unit": 0.05, "formation_energy_with_spin_orbit_eV_per_atom": -0.008, "band_gap_with_spin_orbit_eV": 0.0, "states_at_fermi_level_with_spin_orbit_per_eV_per_atom": 0.41, "dimensions_of_bonding": 3, "is_polar": false, "nearest_neighbours_Å": {"Nb–V": 2.83, "V–Sn": 2.88}, "neighbours": {"Nb": "2 V at 2.83 Å and 8 Sn at 2.98 Å", "V": "2 Nb at 2.83 Å and 8 Sn at 2.88 Å", "Sn": "2 V at 2.88 Å, 2 Nb at 2.98 Å and 9 Sn at 3.04 to 3.63 Å"}, "lowest_mixture_of_other_formulas": [{"formula": "NbSn2", "space_group": "Fddd", "share_of_atoms": 0.5, "formation_energy_eV_per_atom": -0.114, "structure_is_from": "the Materials Project"}, {"formula": "V2Sn", "space_group": "I4/mmm", "share_of_atoms": 0.25, "formation_energy_eV_per_atom": -0.17, "structure_is_from": "OQMD"}, {"formula": "Sn", "share_of_atoms": 0.25}], "energy_above_that_mixture_meV_per_atom": 90}, "structure": {"cell": {"a": 6.818, "c": 11.326}, "sites": [["Nb", "4c", 0, 0, 0], ["V", "4a", 0, 0, 0.25], ["Sn", "16l", 0.1585, 0.6585, 0.134]], "relaxed_in": "r²SCAN", "before_relaxation": {"source": "a calculated one from the Alexandria database", "space_group": "I4/mcm", "cell": {"a": 6.821, "c": 11.318}, "sites": [["Nb", "4c", 0, 0, 0], ["V", "4a", 0, 0, 0.25], ["Sn", "16l", 0.1604, 0.6604, 0.1349]]}}, "run_times": {"relaxation_and_ground_state": ["The learned potential PET-OMat, first guess at the structure, which DFT may not use (12 atoms): 10 s on 4 vCPUs (AMD EPYC).", "r²SCAN single point (12 atoms, 32 k-points, spin-polarised): 73 s on 4 vCPUs (Intel Xeon).", "r²SCAN relaxation (12 atoms, 144 k-points, spin-polarised, 6 steps): 31 s on 16 vCPUs (Intel Xeon).", "r²SCAN single point, 5 runs (12 atoms, light settings): from 17 s (200 k-points) to 68 s (200 k-points, spin-polarised) on 4 vCPUs (Intel Xeon), summing to 3.2 min.", "r²SCAN single point, 9 runs (spin-polarised): from 14 s to 45 s (both of those: 24 atoms, 100 k-points, light settings) on 16 vCPUs (Intel Xeon), summing to 3.8 min.", "r²SCAN single point with band energies (12 atoms, 300 k-points, bands at 90 k-points, spin-polarised): 51 s on 16 vCPUs (Intel Xeon).", "r²SCAN single point with density of states (12 atoms, 75 k-points, 600-point k-mesh for the density of states, spin-polarised): 29 s on 16 vCPUs (Intel Xeon).", "r²SCAN+SOC single point with density of states (12 atoms, 75 k-points, 600-point k-mesh for the density of states): 61 s on 16 vCPUs (Intel Xeon).", "Together these used 2.1 vCPU-hours."]}}